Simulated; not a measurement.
{"formula": "BaTi4O9", "space_group": "Pmmn", "property": "Seebeck coefficient against doping and temperature", "of": {"carriers": "electrons"}, "method": {"name": "Boltzmann equation at a constant relaxation time, on r²SCAN's bands with spin–orbit coupling", "program": "The DFT code and BoltzTraP2 26.3.1", "known_error": "In our only tests with gaps over 1 eV in r²SCAN, on three oxides and TiCoSb, whose gaps reach 2.2 eV, it fell short of all 14 measured coefficients, typically by a third. Our checks add no k-points between the lines that a note describes, so a value can occasionally be off by several times what they show, above all where many bands cross near an edge, as in a supercell."}, "notes": ["Each mass is that of one parabolic band with as many electrons and the same conductivity or Seebeck coefficient.", "The values without an axis are for grains of all orientations side by side.", "While one sign of carrier conducts, the coefficient depends on how the relaxation time changes with energy, and not on its length. The second set of values has scattering in proportion to the density of states, which in doped crystals missed measurements by more, nearly always falling short, and sometimes had the wrong sign.", "Doping only moves the Fermi level in the static crystal's bands, which is crude at 10²¹ per cm³. Phonon drag and polarons are left out, and whether the crystal can be so doped or so heated isn't calculated.", "The remaining notes are on the crystal's structure and ground state.", "In a wide-gap oxide of Ti, V, Nb, Ta, Mo or W, the gap in r²SCAN is typically 0 to 15% below the measured edge of absorption, by our tests."], "caution": "Some of these results are doubtful; see the notes after them.", "values": {"net_doping_per_cm3": [1e+18, 1e+19, 1e+20, 1e+21], "seebeck_coefficient_microvolt_per_K": {"300 K": [-624, -426, -234, -77], "600 K": [-718, -520, -324, -145], "900 K": [-781, -583, -386, -199]}, "seebeck_coefficient_with_scattering_by_density_of_states_microvolt_per_K": {"300 K": [-569, -371, -180, -27], "600 K": [-654, -456, -259, -76], "900 K": [-711, -513, -315, -125]}, "seebeck_coefficient_by_axis_microvolt_per_K": {"a": {"300 K": [-630, -432, -240, -85], "600 K": [-724, -526, -329, -147], "900 K": [-781, -582, -385, -196]}, "b": {"300 K": [null, null, null, null], "600 K": [null, null, null, null], "900 K": [null, null, null, null]}, "c": {"300 K": [-612, -414, -220, -34], "600 K": [-682, -484, -286, -98], "900 K": [-746, -548, -351, -166]}}, "conductivity_over_relaxation_time_1e18_per_ohm_m_s": {"300 K": [0.012, 0.12, 1.1, 9.0], "600 K": [0.0086, 0.085, 0.84, 6.8], "900 K": [0.006, 0.06, 0.59, 5.1]}, "conductivity_over_relaxation_time_by_axis_1e18_per_ohm_m_s": {"a": {"300 K": [0.025, 0.25, 2.4, 21], "600 K": [0.019, 0.19, 1.9, 16], "900 K": [0.013, 0.13, 1.3, 12]}, "b": {"300 K": [null, null, null, null], "600 K": [null, null, null, null], "900 K": [null, null, null, null]}, "c": {"300 K": [0.0057, 0.057, 0.55, 3.5], "600 K": [0.0034, 0.034, 0.33, 2.2], "900 K": [0.002, 0.02, 0.19, 1.5]}}, "fermi_level_above_the_conduction_band_bottom_eV": {"300 K": [-0.12, -0.06, 0.0, 0.11], "600 K": [-0.31, -0.19, -0.07, 0.07], "900 K": [-0.54, -0.36, -0.18, 0.02]}, "conductivity_mass_in_electron_masses": {"300 K": [2.4, 2.4, 2.5, 3.1], "600 K": [3.3, 3.3, 3.4, 4.1], "900 K": [4.7, 4.7, 4.8, 5.5]}, "seebeck_mass_in_electron_masses": {"300 K": [2.8, 2.8, 2.8, 2.7], "600 K": [2.9, 2.9, 2.9, 2.9], "900 K": [3.1, 3.1, 3.1, 3.2]}, "highest_power_factor_over_relaxation_time_1e10_W_per_m_K2_s": {"300 K": 7.5, "600 K": 15, "900 K": 20}, "doping_at_that_power_factor_per_cm3": {"300 K": 3e+20, "600 K": 7e+20, "900 K": 1e+21}, "seebeck_coefficient_at_that_power_factor_microvolt_per_K": {"300 K": -153, "600 K": -169, "900 K": -199}, "gap_of_these_bands_eV": 3.23}, "structure": {"origin_choice": 2, "cell": {"a": 3.786, "b": 14.571, "c": 6.323}, "sites": [["Ba", "2a", 0.25, 0.25, 0.2118], ["Ti", "4e", 0.25, 0.538, 0.695], ["Ti", "4e", 0.25, 0.6284, 0.248], ["O", "2b", 0.25, 0.75, 0.1604], ["O", "4e", 0.25, 0.0104, 0.3485], ["O", "4e", 0.25, 0.0994, 0.7593], ["O", "4e", 0.25, 0.5956, 0.938], ["O", "4e", 0.25, 0.6511, 0.5431]], "relaxed_in": "r²SCAN", "starting_structure": "a calculated one from the Materials Project"}, "ground_state": {"method": "r²SCAN", "program": "dft", "energy_above_hull_meV_per_atom": 9, "magnetic_order": "none"}, "notes_on_the_results": {"notes": ["The bands have a gap of 3.23 eV, against a gap of 3.23 eV without spin–orbit coupling.", "The sums count the calculated bands' states within 1.2 eV of the band edges, with BoltzTraP2's limit on the Fermi function's argument (fd._FD_XMAX) set to 60. For the second set, our script finds the mean squared velocity at each energy in bins of 0.005 meV, on up to eight randomly shifted k-meshes.", "BoltzTraP2 interpolated the bands from 432 k-points that symmetry leaves distinct, and misses further points near the edges by about 1 meV. The crystal's lattice planes lie up to 14.6 Å apart, so each k-point near a band edge was put on a line of 16 across the zone, at right angles to those planes. As a check, the sums were repeated with lines of half as many, and with a Fourier series that is smoother from one line to the next, each time with other random shifts. That changes the given tables of Seebeck coefficients and conductivities by 3% or less, with a coefficient's size taken as at least 86 μV/K and at most 500. Any that it changes by over 5%, or doesn't give, is null, as is an axis's coefficient wherever its conductivity is. So is any mass or power factor that rests on one, or itself changes by over 10%, or whose best doping isn't settled.", "The highest power factor is sought among the dopings of 10¹⁷ to 10²¹ per cm³ that give the coefficient the carriers' own sign, and leave the Fermi level within 0.5 eV of the gap. At 900 K it is still rising at one of those limits."]}, "run_times": {"this_property": ["r²SCAN+SOC single point with band energies, 5 runs (28 atoms, 24 k-points): from 38 s (bands at 32 k-points) to 3.4 min (bands at 114 k-points) on 16 vCPUs, summing to 9.5 min.", "BoltzTraP2, band interpolation and Boltzmann transport, 3 runs (28 atoms, 33 bands): from 32 s (240 irreducible k-points) to 55 s (432 irreducible k-points) on 4 vCPUs (AMD EPYC), summing to 2.2 min.", "Together these used 2.7 vCPU-hours."]}}